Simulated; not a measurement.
{"material": "amorphous Ta₀.₉Si₀.₁O₂.₄₅ on GaN", "family": "amorphous insulators on GaN and silicon carbide", "design": {"channel": "GaN", "host": "Ta", "guest": "Si", "share": 0.1, "nitrogen": 0}, "what": "one periodic stack of amorphous Ta₀.₉Si₀.₁O₂.₄₅ and GaN(0001), with two interfaces", "formula": "Ga120Ta28H18N120O85Si3", "method": "Quenched from the melt with the learned potential PET-MAD, and partly relaxed in r²SCAN with the channel's inner planes held. The barriers use this stack's line-up, HSE06 edges for the channel, and dielectric-dependent PBE0 edges for the vibrating glass. The channel is two mirrored halves, whose backs are capped with hydrogen and face each other across a gap.", "check_against_measurements": {"summary": "Barriers for holes were compared with 18 photoemission values from three groups, mostly of simple oxides on GaN. A change of insulator within one group's values was 0.63 eV off, against 1.03 eV for predicting no change, but among the metal oxides alone it was hardly better than predicting no change. Barriers for electrons failed the same check (1.6 eV off, no better than no change), and oxynitrides, the interface's own dipole and the other properties are unchecked.", "properties": {"barrier for holes": {"bar": "missed, with an error in a change of 0.63 eV, where 0.5 was allowed and predicting no change gives 1.03", "least_change_taken_as_resolved": "0.65 eV"}}, "failed": {"barrier for electrons": "an error in a change of 1.63 eV, against a bar of 0.50 and 1.60 for predicting no change"}}, "known_limit": "Against 12 measured cases on GaN and SiC, ten of this method's conduction edges were within about 0.8 eV, as often high as low. MgO's was about 3 eV too low, and that of an oxide of Al and Ti 1.5 eV too high. So a change in the barrier for electrons between insulators was no better than predicting none.", "caveats": ["By our own rule, a cell is partly crystallised if its cations' strongest Bragg peak is over half a perfect crystal's. Glassy ones have 0.15 to 0.4 of it, and some lie between.", "The hybrid's gaps of these glasses can miss those of real films by about 2 eV either way. Silica's is 9.9 eV against a measured 8.9 (Afanas'ev and Stesmans, 2000), and MgO's barriers on GaN are 2.3 eV for holes and 0.1 for electrons, against a measured 1.2 and 2.8 (Supardan and colleagues, 2019)."], "against_photoemission": "This very pair wasn't compared. In the check's Ta₂O₅ on GaN, the insulator's conduction edge over the channel's valence edge is 0.78 eV above one group's measured value, and the barrier for holes is 0.44 eV above one group's measured value. This design may miss by another amount.", "quench_ps": 13.8, "partly_crystallised": false, "strongest_bragg_peak_of_the_cations": 0.247, "barriers_ev": {"electrons": 1.349, "holes": 1.287}, "r2scan_gap_at_one_k_point_ev": 2.337, "largest_force_left_ev_angstrom": 0.078, "structure_from_learned_potential": {"lattice_angstrom": [[9.567, 5.524, 0.0], [-9.567, 5.524, 0.0], [0.0, 0.0, 46.266]], "sites_fractional": [["Ga", 0.0037, 0.4994, 0.6056], ["Ga", 0.1616, 0.8298, 0.6076], ["Ga", 0.9993, 0.0018, 0.6059], ["Ga", 0.1691, 0.3327, 0.6062], ["Ga", 0.3367, 0.6691, 0.6046], ["Ga", 0.3354, 0.1665, 0.608], ["Ga", 0.4989, 0.4971, 0.6064], ["Ga", 0.6731, 0.8333, 0.6077], ["Ga", 0.4992, 1.0, 0.6067], ["Ga", 0.6657, 0.33, 0.6065], ["Ga", 0.8289, 0.6599, 0.6033], ["Ga", 0.833, 0.1659, 0.6019], ["N", 0.1684, 0.6689, 0.5923], ["N", 0.3282, 0.9967, 0.5937], ["N", 0.1697, 0.1669, 0.5934], ["N", 0.3338, 0.5, 0.5921], ["N", 0.5057, 0.8355, 0.5937], ["N", 0.4995, 0.331, 0.5924], ["N", 0.6634, 0.6635, 0.5924], ["N", 0.8332, 0.9989, 0.5912], ["N", 0.6642, 0.164, 0.5915], ["N", 0.8347, 0.4939, 0.592], ["N", 0.997, 0.8321, 0.5927], ["N", 0.0041, 0.3336, 0.5918], ["Ga", 0.1668, 0.6675, 0.5502], ["Ga", 0.3323, 0.9997, 0.551], ["Ga", 0.1677, 0.1669, 0.5507], ["Ga", 0.3336, 0.4997, 0.5502], ["Ga", 0.5017, 0.8343, 0.5508], ["Ga", 0.4997, 0.3328, 0.5505], ["Ga", 0.6654, 0.6662, 0.5502], ["Ga", 0.8331, 0.9989, 0.5497], ["Ga", 0.6655, 0.1664, 0.5498], ["Ga", 0.8332, 0.4981, 0.55], ["Ga", 0.0003, 0.8337, 0.5504], ["Ga", 0.0015, 0.3341, 0.5498], ["N", 0.0, 0.5, 0.5365], ["N", 0.1667, 0.8333, 0.5365], ["N", 0.0, 0.0, 0.5365], ["N", 0.1667, 0.3333, 0.5365], ["N", 0.3333, 0.6667, 0.5365], ["N", 0.3333, 0.1667, 0.5365], ["N", 0.5, 0.5, 0.5365], ["N", 0.6667, 0.8333, 0.5365], ["N", 0.5, 0.0, 0.5365], ["N", 0.6667, 0.3333, 0.5365], ["N", 0.8333, 0.6667, 0.5365], ["N", 0.8333, 0.1667, 0.5365], ["Ga", 0.0, 0.5, 0.4942], ["Ga", 0.1667, 0.8333, 0.4942], ["Ga", 0.0, 0.0, 0.4942], ["Ga", 0.1667, 0.3333, 0.4942], ["Ga", 0.3333, 0.6667, 0.4942], ["Ga", 0.3333, 0.1667, 0.4942], ["Ga", 0.5, 0.5, 0.4942], ["Ga", 0.6667, 0.8333, 0.4942], ["Ga", 0.5, 0.0, 0.4942], ["Ga", 0.6667, 0.3333, 0.4942], ["Ga", 0.8333, 0.6667, 0.4942], ["Ga", 0.8333, 0.1667, 0.4942], ["N", 0.1667, 0.6667, 0.4803], ["N", 0.3333, 1.0, 0.4803], ["N", 0.1667, 0.1667, 0.4803], ["N", 0.3333, 0.5, 0.4803], ["N", 0.5, 0.8333, 0.4803], ["N", 0.5, 0.3333, 0.4803], ["N", 0.6667, 0.6667, 0.4803], ["N", 0.8333, 1.0, 0.4803], ["N", 0.6667, 0.1667, 0.4803], ["N", 0.8333, 0.5, 0.4803], ["N", 0.0, 0.8333, 0.4803], ["N", 1.0, 0.3333, 0.4803], ["Ga", 0.1667, 0.6667, 0.438], ["Ga", 0.3333, 1.0, 0.438], ["Ga", 0.1667, 0.1667, 0.438], ["Ga", 0.3333, 0.5, 0.438], ["Ga", 0.5, 0.8333, 0.438], ["Ga", 0.5, 0.3333, 0.438], ["Ga", 0.6667, 0.6667, 0.438], ["Ga", 0.8333, 1.0, 0.438], ["Ga", 0.6667, 0.1667, 0.438], ["Ga", 0.8333, 0.5, 0.438], ["Ga", 0.0, 0.8333, 0.438], ["Ga", 1.0, 0.3333, 0.438], ["N", 0.0, 0.5, 0.4242], ["N", 0.1667, 0.8333, 0.4242], ["N", 0.0, 0.0, 0.4242], ["N", 0.1667, 0.3333, 0.4242], ["N", 0.3333, 0.6667, 0.4242], ["N", 0.3333, 0.1667, 0.4242], ["N", 0.5, 0.5, 0.4242], ["N", 0.6667, 0.8333, 0.4242], ["N", 0.5, 0.0, 0.4242], ["N", 0.6667, 0.3333, 0.4242], ["N", 0.8333, 0.6667, 0.4242], ["N", 0.8333, 0.1667, 0.4242], ["Ga", 0.0, 0.5, 0.3819], ["Ga", 0.1667, 0.8333, 0.3819], ["Ga", 0.0, 0.0, 0.3819], ["Ga", 0.1667, 0.3333, 0.3819], ["Ga", 0.3333, 0.6667, 0.3819], ["Ga", 0.3333, 0.1667, 0.3819], ["Ga", 0.5, 0.5, 0.3819], ["Ga", 0.6667, 0.8333, 0.3819], ["Ga", 0.5, 0.0, 0.3819], ["Ga", 0.6667, 0.3333, 0.3819], ["Ga", 0.8333, 0.6667, 0.3819], ["Ga", 0.8333, 0.1667, 0.3819], ["N", 0.1667, 0.6667, 0.3681], ["N", 0.3333, 1.0, 0.3681], ["N", 0.1667, 0.1667, 0.3681], ["N", 0.3333, 0.5, 0.3681], ["N", 0.5, 0.8333, 0.3681], ["N", 0.5, 0.3333, 0.3681], ["N", 0.6667, 0.6667, 0.3681], ["N", 0.8333, 1.0, 0.3681], ["N", 0.6667, 0.1667, 0.3681], ["N", 0.8333, 0.5, 0.3681], ["N", 0.0, 0.8333, 0.3681], ["N", 1.0, 0.3333, 0.3681], ["H", 0.3333, 1.0, 0.346], ["H", 0.1667, 0.1667, 0.346], ["H", 0.3333, 0.5, 0.346], ["H", 0.5, 0.8333, 0.346], ["H", 0.6667, 0.6667, 0.346], ["H", 0.6667, 0.1667, 0.346], ["H", 0.8333, 0.5, 0.346], ["H", 0.0, 0.8333, 0.346], ["H", 1.0, 0.3333, 0.346], ["Ga", 0.9996, 0.504, 0.9991], ["Ga", 0.1696, 0.8404, 0.9989], ["Ga", 0.9979, 0.9986, 0.9992], ["Ga", 0.1695, 0.3367, 0.0003], ["Ga", 0.3355, 0.6692, 0.0002], ["Ga", 0.3331, 0.1689, 0.003], ["Ga", 0.5007, 0.5036, 0.0008], ["Ga", 0.6633, 0.8351, 0.0016], ["Ga", 0.4974, 0.0049, 0.0002], ["Ga", 0.665, 0.3384, 0.9998], ["Ga", 0.8313, 0.6684, 0.0011], ["Ga", 0.8282, 0.1668, 0.9996], ["N", 0.1674, 0.6701, 0.0125], ["N", 0.3321, 0.003, 0.0153], ["N", 0.1618, 0.1658, 0.0138], ["N", 0.3341, 0.5033, 0.0146], ["N", 0.4987, 0.838, 0.0141], ["N", 0.4997, 0.3372, 0.0151], ["N", 0.6647, 0.6691, 0.0149], ["N", 0.8326, 0.003, 0.0137], ["N", 0.6652, 0.1715, 0.0136], ["N", 0.835, 0.5031, 0.014], ["N", 0.0006, 0.834, 0.0136], ["N", 0.9992, 0.3349, 0.012], ["Ga", 0.1668, 0.6674, 0.0553], ["Ga", 0.3332, 0.9998, 0.0566], ["Ga", 0.1654, 0.1661, 0.0561], ["Ga", 0.3339, 0.5006, 0.0563], ["Ga", 0.4997, 0.834, 0.0561], ["Ga", 0.5006, 0.3342, 0.0566], ["Ga", 0.6663, 0.6666, 0.0566], ["Ga", 0.8338, 0.0007, 0.0559], ["Ga", 0.6663, 0.1674, 0.0558], ["Ga", 0.8337, 0.5003, 0.056], ["Ga", 0.0007, 0.8336, 0.0557], ["Ga", 0.9998, 0.3336, 0.0553], ["N", 0.0, 0.5, 0.07], ["N", 0.1667, 0.8333, 0.07], ["N", 0.0, 0.0, 0.07], ["N", 0.1667, 0.3333, 0.07], ["N", 0.3333, 0.6667, 0.07], ["N", 0.3333, 0.1667, 0.07], ["N", 0.5, 0.5, 0.07], ["N", 0.6667, 0.8333, 0.07], ["N", 0.5, 0.0, 0.07], ["N", 0.6667, 0.3333, 0.07], ["N", 0.8333, 0.6667, 0.07], ["N", 0.8333, 0.1667, 0.07], ["Ga", 0.0, 0.5, 0.1123], ["Ga", 0.1667, 0.8333, 0.1123], ["Ga", 0.0, 0.0, 0.1123], ["Ga", 0.1667, 0.3333, 0.1123], ["Ga", 0.3333, 0.6667, 0.1123], ["Ga", 0.3333, 0.1667, 0.1123], ["Ga", 0.5, 0.5, 0.1123], ["Ga", 0.6667, 0.8333, 0.1123], ["Ga", 0.5, 0.0, 0.1123], ["Ga", 0.6667, 0.3333, 0.1123], ["Ga", 0.8333, 0.6667, 0.1123], ["Ga", 0.8333, 0.1667, 0.1123], ["N", 0.1667, 0.6667, 0.1261], ["N", 0.3333, 1.0, 0.1261], ["N", 0.1667, 0.1667, 0.1261], ["N", 0.3333, 0.5, 0.1261], ["N", 0.5, 0.8333, 0.1261], ["N", 0.5, 0.3333, 0.1261], ["N", 0.6667, 0.6667, 0.1261], ["N", 0.8333, 1.0, 0.1261], ["N", 0.6667, 0.1667, 0.1261], ["N", 0.8333, 0.5, 0.1261], ["N", 0.0, 0.8333, 0.1261], ["N", 1.0, 0.3333, 0.1261], ["Ga", 0.1667, 0.6667, 0.1684], ["Ga", 0.3333, 1.0, 0.1684], ["Ga", 0.1667, 0.1667, 0.1684], ["Ga", 0.3333, 0.5, 0.1684], ["Ga", 0.5, 0.8333, 0.1684], ["Ga", 0.5, 0.3333, 0.1684], ["Ga", 0.6667, 0.6667, 0.1684], ["Ga", 0.8333, 1.0, 0.1684], ["Ga", 0.6667, 0.1667, 0.1684], ["Ga", 0.8333, 0.5, 0.1684], ["Ga", 0.0, 0.8333, 0.1684], ["Ga", 1.0, 0.3333, 0.1684], ["N", 0.0, 0.5, 0.1822], ["N", 0.1667, 0.8333, 0.1822], ["N", 0.0, 0.0, 0.1822], ["N", 0.1667, 0.3333, 0.1822], ["N", 0.3333, 0.6667, 0.1822], ["N", 0.3333, 0.1667, 0.1822], ["N", 0.5, 0.5, 0.1822], ["N", 0.6667, 0.8333, 0.1822], ["N", 0.5, 0.0, 0.1822], ["N", 0.6667, 0.3333, 0.1822], ["N", 0.8333, 0.6667, 0.1822], ["N", 0.8333, 0.1667, 0.1822], ["Ga", 0.0, 0.5, 0.2245], ["Ga", 0.1667, 0.8333, 0.2245], ["Ga", 0.0, 0.0, 0.2245], ["Ga", 0.1667, 0.3333, 0.2245], ["Ga", 0.3333, 0.6667, 0.2245], ["Ga", 0.3333, 0.1667, 0.2245], ["Ga", 0.5, 0.5, 0.2245], ["Ga", 0.6667, 0.8333, 0.2245], ["Ga", 0.5, 0.0, 0.2245], ["Ga", 0.6667, 0.3333, 0.2245], ["Ga", 0.8333, 0.6667, 0.2245], ["Ga", 0.8333, 0.1667, 0.2245], ["N", 0.1667, 0.6667, 0.2384], ["N", 0.3333, 1.0, 0.2384], ["N", 0.1667, 0.1667, 0.2384], ["N", 0.3333, 0.5, 0.2384], ["N", 0.5, 0.8333, 0.2384], ["N", 0.5, 0.3333, 0.2384], ["N", 0.6667, 0.6667, 0.2384], ["N", 0.8333, 1.0, 0.2384], ["N", 0.6667, 0.1667, 0.2384], ["N", 0.8333, 0.5, 0.2384], ["N", 0.0, 0.8333, 0.2384], ["N", 1.0, 0.3333, 0.2384], ["H", 0.3333, 1.0, 0.2604], ["H", 0.1667, 0.1667, 0.2604], ["H", 0.3333, 0.5, 0.2604], ["H", 0.5, 0.8333, 0.2604], ["H", 0.6667, 0.6667, 0.2604], ["H", 0.6667, 0.1667, 0.2604], ["H", 0.8333, 0.5, 0.2604], ["H", 0.0, 0.8333, 0.2604], ["H", 1.0, 0.3333, 0.2604], ["O", 0.692, 0.1959, 0.6904], ["O", 0.6203, 0.639, 0.8515], ["Ta", 0.3522, 0.6086, 0.7295], ["O", 0.3405, 0.8421, 0.9189], ["Ta", 0.6814, 0.5158, 0.9344], ["O", 0.2018, 0.4068, 0.7421], ["O", 0.174, 0.517, 0.914], ["Ta", 0.4961, 0.7132, 0.8578], ["O", 0.4924, 0.3119, 0.6933], ["O", 0.2132, 0.2552, 0.909], ["O", 0.0241, 0.5254, 0.8492], ["O", 0.5144, 0.3612, 0.82], ["O", 0.5023, 0.4958, 0.9601], ["O", 0.2144, 0.2172, 0.7034], ["Ta", 0.4596, 0.2247, 0.788], ["O", 0.2377, 0.9245, 0.8651], ["O", 0.9986, 0.1975, 0.8067], ["O", 0.4971, 0.5974, 0.7491], ["O", 0.7321, 0.0144, 0.7979], ["Si", 0.0039, 0.4818, 0.7123], ["Ta", 0.1556, 0.9679, 0.8302], ["O", 0.1157, 0.0907, 0.8498], ["O", 0.3801, 0.4474, 0.8609], ["O", 0.812, 0.9888, 0.9126], ["Ta", 0.8039, 0.6923, 0.8321], ["O", 0.9978, 0.7706, 0.8429], ["Ta", 0.9849, 0.4949, 0.9195], ["O", 0.369, 0.2156, 0.8661], ["O", 0.4811, 0.0147, 0.6456], ["Ta", 0.5117, 0.1602, 0.6707], ["O", 0.0655, 0.6717, 0.8991], ["O", 0.5988, 0.082, 0.9039], ["O", 0.3436, 0.5026, 0.6926], ["O", 0.8298, 0.8721, 0.8242], ["Ta", 0.1855, 0.2364, 0.7424], ["O", 0.9976, 0.5128, 0.9588], ["Ta", 0.4508, 0.1019, 0.8807], ["O", 0.6835, 0.1236, 0.7465], ["O", 0.7495, 0.5207, 0.8527], ["Ta", 0.2197, 0.2714, 0.8694], ["O", 0.3461, 0.1781, 0.6493], ["O", 0.4755, 0.4667, 0.6454], ["O", 0.0539, 0.9609, 0.7966], ["Ta", 0.3007, 0.7068, 0.7962], ["O", 0.814, 0.2128, 0.8447], ["Si", 0.3398, 0.9584, 0.9418], ["O", 0.9141, 0.4119, 0.7407], ["O", 0.6213, 0.8981, 0.8536], ["Ta", 0.8416, 0.1828, 0.68], ["O", 0.0064, 0.1069, 0.7542], ["O", 0.7165, 0.8356, 0.6461], ["O", 0.9047, 0.8246, 0.6835], ["Ta", 0.8063, 0.8462, 0.939], ["O", 0.2463, 0.6395, 0.7579], ["O", 0.4404, 0.0295, 0.7044], ["O", 0.3553, 0.0725, 0.9173], ["O", 0.2035, 0.775, 0.8174], ["O", 0.8331, 0.0144, 0.6895], ["O", 0.6047, 0.2835, 0.8751], ["Ta", 0.953, 0.697, 0.669], ["O", 0.1142, 0.7951, 0.6473], ["O", 0.7476, 0.6968, 0.9125], ["Ta", 0.3455, 0.3303, 0.941], ["O", 0.2155, 0.3546, 0.9616], ["O", 0.478, 0.013, 0.9614], ["O", 0.4932, 0.6888, 0.9006], ["O", 0.3313, 0.6591, 0.6449], ["O", 0.7612, 0.624, 0.7945], ["Ta", 0.1425, 0.7104, 0.8615], ["O", 0.0431, 0.5044, 0.6451], ["Ta", 0.3432, 0.677, 0.9217], ["O", 0.7866, 0.8579, 0.7631], ["O", 0.3092, 0.7011, 0.8676], ["O", 0.7709, 0.6348, 0.7296], ["O", 0.9683, 0.9647, 0.9599], ["O", 0.7918, 0.1524, 0.9601], ["O", 0.6166, 0.1797, 0.7997], ["O", 0.329, 0.265, 0.7686], ["Ta", 0.0123, 0.367, 0.8255], ["O", 0.4344, 0.8764, 0.7768], ["Si", 0.8576, 0.9203, 0.6647], ["O", 0.8022, 0.6749, 0.962], ["Ta", 0.1964, 0.5135, 0.665], ["O", 0.1716, 0.5032, 0.8069], ["O", 0.4882, 0.0253, 0.8478], ["Ta", 0.6611, 0.07, 0.8287], ["O", 0.9055, 0.3016, 0.908], ["O", 0.1896, 0.3517, 0.6476], ["O", 0.6354, 0.3663, 0.7646], ["O", 0.8169, 0.6156, 0.6424], ["Ta", 0.4932, 0.9856, 0.7404], ["Ta", 0.5504, 0.413, 0.8593], ["O", 0.9908, 0.0193, 0.6449], ["O", 0.5121, 0.4152, 0.9103], ["Ta", 0.3652, 0.3393, 0.6736], ["Ta", 0.9057, 0.0106, 0.7913], ["O", 0.8823, 0.3761, 0.7976], ["O", 0.0003, 0.3494, 0.6938], ["O", 0.4565, 0.8025, 0.7228], ["O", 0.3584, 0.668, 0.9608], ["O", 0.6695, 0.3836, 0.9618], ["O", 0.0922, 0.3254, 0.8591], ["O", 0.3287, 0.0823, 0.8126], ["O", 0.1719, 0.588, 0.7045], ["O", 0.6388, 0.2984, 0.6451], ["Ta", 0.7672, 0.1276, 0.9208], ["Ta", 0.7593, 0.3016, 0.7672], ["O", 0.9342, 0.5603, 0.6959], ["O", 0.6624, 0.8291, 0.9614], ["O", 0.8087, 0.4838, 0.9136], ["O", 0.8405, 0.1822, 0.6415], ["O", 0.1971, 0.8779, 0.9602], ["Ta", 0.6941, 0.6664, 0.7589], ["O", 0.3418, 0.1937, 0.9633], ["O", 0.4182, 0.0882, 0.7578], ["O", 0.437, 0.6917, 0.8181]]}, "structure_after_r2scan": {"lattice_angstrom": [[9.567, 5.524, 0.0], [-9.567, 5.524, 0.0], [0.0, 0.0, 46.266]], "sites_fractional": [["Ga", 0.0037, 0.4989, 0.6057], ["Ga", 0.1611, 0.8295, 0.6078], ["Ga", 0.9989, 0.0014, 0.6062], ["Ga", 0.1689, 0.3325, 0.6063], ["Ga", 0.3364, 0.6685, 0.6048], ["Ga", 0.3353, 0.1662, 0.6081], ["Ga", 0.4988, 0.4967, 0.6066], ["Ga", 0.6731, 0.8329, 0.6077], ["Ga", 0.4986, 0.9995, 0.6068], ["Ga", 0.6656, 0.3293, 0.6068], ["Ga", 0.8291, 0.6596, 0.6037], ["Ga", 0.8327, 0.1656, 0.6022], ["N", 0.1685, 0.669, 0.5924], ["N", 0.3279, 0.9965, 0.5937], ["N", 0.1694, 0.1666, 0.5935], ["N", 0.3337, 0.4997, 0.5922], ["N", 0.5056, 0.8351, 0.5938], ["N", 0.4995, 0.3306, 0.5925], ["N", 0.6637, 0.663, 0.5925], ["N", 0.8332, 0.9988, 0.5913], ["N", 0.664, 0.1634, 0.5915], ["N", 0.8346, 0.4936, 0.5922], ["N", 0.9967, 0.8317, 0.5928], ["N", 0.0039, 0.3331, 0.5918], ["Ga", 0.1669, 0.6676, 0.5503], ["Ga", 0.3322, 0.9997, 0.5511], ["Ga", 0.1676, 0.1669, 0.5508], ["Ga", 0.3335, 0.4997, 0.5503], ["Ga", 0.5017, 0.8344, 0.5509], ["Ga", 0.4997, 0.3328, 0.5506], ["Ga", 0.6655, 0.6662, 0.5503], ["Ga", 0.8331, 0.999, 0.5498], ["Ga", 0.6654, 0.1664, 0.5499], ["Ga", 0.8332, 0.4981, 0.5501], ["Ga", 0.0002, 0.8336, 0.5505], ["Ga", 0.0015, 0.334, 0.5499], ["N", 0.0, 0.5, 0.5365], ["N", 0.1667, 0.8333, 0.5365], ["N", 0.0, 0.0, 0.5365], ["N", 0.1667, 0.3333, 0.5365], ["N", 0.3333, 0.6667, 0.5365], ["N", 0.3333, 0.1667, 0.5365], ["N", 0.5, 0.5, 0.5365], ["N", 0.6667, 0.8333, 0.5365], ["N", 0.5, 0.0, 0.5365], ["N", 0.6667, 0.3333, 0.5365], ["N", 0.8333, 0.6667, 0.5365], ["N", 0.8333, 0.1667, 0.5365], ["Ga", 0.0, 0.5, 0.4942], ["Ga", 0.1667, 0.8333, 0.4942], ["Ga", 0.0, 0.0, 0.4942], ["Ga", 0.1667, 0.3333, 0.4942], ["Ga", 0.3333, 0.6667, 0.4942], ["Ga", 0.3333, 0.1667, 0.4942], ["Ga", 0.5, 0.5, 0.4942], ["Ga", 0.6667, 0.8333, 0.4942], ["Ga", 0.5, 0.0, 0.4942], ["Ga", 0.6667, 0.3333, 0.4942], ["Ga", 0.8333, 0.6667, 0.4942], ["Ga", 0.8333, 0.1667, 0.4942], ["N", 0.1667, 0.6667, 0.4803], ["N", 0.3333, 1.0, 0.4803], ["N", 0.1667, 0.1667, 0.4803], ["N", 0.3333, 0.5, 0.4803], ["N", 0.5, 0.8333, 0.4803], ["N", 0.5, 0.3333, 0.4803], ["N", 0.6667, 0.6667, 0.4803], ["N", 0.8333, 1.0, 0.4803], ["N", 0.6667, 0.1667, 0.4803], ["N", 0.8333, 0.5, 0.4803], ["N", 0.0, 0.8333, 0.4803], ["N", 1.0, 0.3333, 0.4803], ["Ga", 0.1667, 0.6667, 0.438], ["Ga", 0.3333, 1.0, 0.438], ["Ga", 0.1667, 0.1667, 0.438], ["Ga", 0.3333, 0.5, 0.438], ["Ga", 0.5, 0.8333, 0.438], ["Ga", 0.5, 0.3333, 0.438], ["Ga", 0.6667, 0.6667, 0.438], ["Ga", 0.8333, 1.0, 0.438], ["Ga", 0.6667, 0.1667, 0.438], ["Ga", 0.8333, 0.5, 0.438], ["Ga", 0.0, 0.8333, 0.438], ["Ga", 1.0, 0.3333, 0.438], ["N", 0.0, 0.5, 0.4242], ["N", 0.1667, 0.8333, 0.4242], ["N", 0.0, 0.0, 0.4242], ["N", 0.1667, 0.3333, 0.4242], ["N", 0.3333, 0.6667, 0.4242], ["N", 0.3333, 0.1667, 0.4242], ["N", 0.5, 0.5, 0.4242], ["N", 0.6667, 0.8333, 0.4242], ["N", 0.5, 0.0, 0.4242], ["N", 0.6667, 0.3333, 0.4242], ["N", 0.8333, 0.6667, 0.4242], ["N", 0.8333, 0.1667, 0.4242], ["Ga", 0.0, 0.5, 0.3819], ["Ga", 0.1667, 0.8333, 0.3819], ["Ga", 0.0, 0.0, 0.3819], ["Ga", 0.1667, 0.3333, 0.3819], ["Ga", 0.3333, 0.6667, 0.3819], ["Ga", 0.3333, 0.1667, 0.3819], ["Ga", 0.5, 0.5, 0.3819], ["Ga", 0.6667, 0.8333, 0.3819], ["Ga", 0.5, 0.0, 0.3819], ["Ga", 0.6667, 0.3333, 0.3819], ["Ga", 0.8333, 0.6667, 0.3819], ["Ga", 0.8333, 0.1667, 0.3819], ["N", 0.1667, 0.6667, 0.3681], ["N", 0.3333, 1.0, 0.3681], ["N", 0.1667, 0.1667, 0.3681], ["N", 0.3333, 0.5, 0.3681], ["N", 0.5, 0.8333, 0.3681], ["N", 0.5, 0.3333, 0.3681], ["N", 0.6667, 0.6667, 0.3681], ["N", 0.8333, 1.0, 0.3681], ["N", 0.6667, 0.1667, 0.3681], ["N", 0.8333, 0.5, 0.3681], ["N", 0.0, 0.8333, 0.3681], ["N", 1.0, 0.3333, 0.3681], ["H", 0.3333, 1.0, 0.346], ["H", 0.1667, 0.1667, 0.346], ["H", 0.3333, 0.5, 0.346], ["H", 0.5, 0.8333, 0.346], ["H", 0.6667, 0.6667, 0.346], ["H", 0.6667, 0.1667, 0.346], ["H", 0.8333, 0.5, 0.346], ["H", 0.0, 0.8333, 0.346], ["H", 1.0, 0.3333, 0.346], ["Ga", 0.0005, 0.5028, 0.9991], ["Ga", 0.1704, 0.8395, 0.9989], ["Ga", 0.9986, 0.9976, 0.9995], ["Ga", 0.1707, 0.3359, 0.0003], ["Ga", 0.3364, 0.6687, 0.9999], ["Ga", 0.334, 0.1683, 0.0032], ["Ga", 0.5016, 0.5027, 0.0005], ["Ga", 0.6647, 0.8345, 0.0013], ["Ga", 0.4984, 0.0041, 0.0002], ["Ga", 0.666, 0.3377, 1.0], ["Ga", 0.8326, 0.6677, 0.0013], ["Ga", 0.8289, 0.166, 0.9998], ["N", 0.1684, 0.6693, 0.0125], ["N", 0.3332, 0.0023, 0.0154], ["N", 0.1628, 0.1653, 0.0139], ["N", 0.3354, 0.5031, 0.0144], ["N", 0.4999, 0.8372, 0.0139], ["N", 0.5008, 0.337, 0.0151], ["N", 0.6655, 0.6683, 0.0148], ["N", 0.8334, 0.0021, 0.0137], ["N", 0.6659, 0.1707, 0.0137], ["N", 0.8361, 0.5024, 0.014], ["N", 0.0018, 0.8334, 0.0138], ["N", 0.0004, 0.3341, 0.012], ["Ga", 0.1669, 0.6673, 0.0553], ["Ga", 0.3332, 0.9998, 0.0566], ["Ga", 0.1655, 0.1661, 0.0561], ["Ga", 0.3341, 0.5007, 0.0562], ["Ga", 0.4998, 0.8339, 0.056], ["Ga", 0.5008, 0.3343, 0.0566], ["Ga", 0.6662, 0.6666, 0.0565], ["Ga", 0.8337, 0.0005, 0.0559], ["Ga", 0.6662, 0.1673, 0.0558], ["Ga", 0.8338, 0.5003, 0.056], ["Ga", 0.0008, 0.8335, 0.0558], ["Ga", 1.0, 0.3335, 0.0553], ["N", 0.0, 0.5, 0.07], ["N", 0.1667, 0.8333, 0.07], ["N", 0.0, 0.0, 0.07], ["N", 0.1667, 0.3333, 0.07], ["N", 0.3333, 0.6667, 0.07], ["N", 0.3333, 0.1667, 0.07], ["N", 0.5, 0.5, 0.07], ["N", 0.6667, 0.8333, 0.07], ["N", 0.5, 0.0, 0.07], ["N", 0.6667, 0.3333, 0.07], ["N", 0.8333, 0.6667, 0.07], ["N", 0.8333, 0.1667, 0.07], ["Ga", 0.0, 0.5, 0.1123], ["Ga", 0.1667, 0.8333, 0.1123], ["Ga", 0.0, 0.0, 0.1123], ["Ga", 0.1667, 0.3333, 0.1123], ["Ga", 0.3333, 0.6667, 0.1123], ["Ga", 0.3333, 0.1667, 0.1123], ["Ga", 0.5, 0.5, 0.1123], ["Ga", 0.6667, 0.8333, 0.1123], ["Ga", 0.5, 0.0, 0.1123], ["Ga", 0.6667, 0.3333, 0.1123], ["Ga", 0.8333, 0.6667, 0.1123], ["Ga", 0.8333, 0.1667, 0.1123], ["N", 0.1667, 0.6667, 0.1261], ["N", 0.3333, 1.0, 0.1261], ["N", 0.1667, 0.1667, 0.1261], ["N", 0.3333, 0.5, 0.1261], ["N", 0.5, 0.8333, 0.1261], ["N", 0.5, 0.3333, 0.1261], ["N", 0.6667, 0.6667, 0.1261], ["N", 0.8333, 1.0, 0.1261], ["N", 0.6667, 0.1667, 0.1261], ["N", 0.8333, 0.5, 0.1261], ["N", 0.0, 0.8333, 0.1261], ["N", 1.0, 0.3333, 0.1261], ["Ga", 0.1667, 0.6667, 0.1684], ["Ga", 0.3333, 1.0, 0.1684], ["Ga", 0.1667, 0.1667, 0.1684], ["Ga", 0.3333, 0.5, 0.1684], ["Ga", 0.5, 0.8333, 0.1684], ["Ga", 0.5, 0.3333, 0.1684], ["Ga", 0.6667, 0.6667, 0.1684], ["Ga", 0.8333, 1.0, 0.1684], ["Ga", 0.6667, 0.1667, 0.1684], ["Ga", 0.8333, 0.5, 0.1684], ["Ga", 0.0, 0.8333, 0.1684], ["Ga", 1.0, 0.3333, 0.1684], ["N", 0.0, 0.5, 0.1822], ["N", 0.1667, 0.8333, 0.1822], ["N", 0.0, 0.0, 0.1822], ["N", 0.1667, 0.3333, 0.1822], ["N", 0.3333, 0.6667, 0.1822], ["N", 0.3333, 0.1667, 0.1822], ["N", 0.5, 0.5, 0.1822], ["N", 0.6667, 0.8333, 0.1822], ["N", 0.5, 0.0, 0.1822], ["N", 0.6667, 0.3333, 0.1822], ["N", 0.8333, 0.6667, 0.1822], ["N", 0.8333, 0.1667, 0.1822], ["Ga", 0.0, 0.5, 0.2245], ["Ga", 0.1667, 0.8333, 0.2245], ["Ga", 0.0, 0.0, 0.2245], ["Ga", 0.1667, 0.3333, 0.2245], ["Ga", 0.3333, 0.6667, 0.2245], ["Ga", 0.3333, 0.1667, 0.2245], ["Ga", 0.5, 0.5, 0.2245], ["Ga", 0.6667, 0.8333, 0.2245], ["Ga", 0.5, 0.0, 0.2245], ["Ga", 0.6667, 0.3333, 0.2245], ["Ga", 0.8333, 0.6667, 0.2245], ["Ga", 0.8333, 0.1667, 0.2245], ["N", 0.1667, 0.6667, 0.2384], ["N", 0.3333, 1.0, 0.2384], ["N", 0.1667, 0.1667, 0.2384], ["N", 0.3333, 0.5, 0.2384], ["N", 0.5, 0.8333, 0.2384], ["N", 0.5, 0.3333, 0.2384], ["N", 0.6667, 0.6667, 0.2384], ["N", 0.8333, 1.0, 0.2384], ["N", 0.6667, 0.1667, 0.2384], ["N", 0.8333, 0.5, 0.2384], ["N", 0.0, 0.8333, 0.2384], ["N", 1.0, 0.3333, 0.2384], ["H", 0.3333, 1.0, 0.2604], ["H", 0.1667, 0.1667, 0.2604], ["H", 0.3333, 0.5, 0.2604], ["H", 0.5, 0.8333, 0.2604], ["H", 0.6667, 0.6667, 0.2604], ["H", 0.6667, 0.1667, 0.2604], ["H", 0.8333, 0.5, 0.2604], ["H", 0.0, 0.8333, 0.2604], ["H", 1.0, 0.3333, 0.2604], ["O", 0.69, 0.1938, 0.6905], ["O", 0.6226, 0.6313, 0.8516], ["Ta", 0.3501, 0.6028, 0.7298], ["O", 0.3417, 0.839, 0.9185], ["Ta", 0.6855, 0.5119, 0.9343], ["O", 0.2012, 0.3995, 0.742], ["O", 0.1764, 0.5094, 0.9142], ["Ta", 0.5002, 0.7073, 0.8582], ["O", 0.4942, 0.3118, 0.693], ["O", 0.2143, 0.248, 0.9094], ["O", 0.0277, 0.5168, 0.849], ["O", 0.5163, 0.353, 0.8204], ["O", 0.5047, 0.4914, 0.9597], ["O", 0.2176, 0.2143, 0.7036], ["Ta", 0.4601, 0.2171, 0.7886], ["O", 0.2397, 0.9171, 0.8652], ["O", 0.0041, 0.1892, 0.8067], ["O", 0.4964, 0.5951, 0.7496], ["O", 0.7379, 0.0088, 0.7981], ["Si", 0.002, 0.4783, 0.7123], ["Ta", 0.1561, 0.961, 0.8311], ["O", 0.1148, 0.0821, 0.8504], ["O", 0.383, 0.4406, 0.8613], ["O", 0.8165, 0.9845, 0.9126], ["Ta", 0.8053, 0.6835, 0.8322], ["O", 0.001, 0.7614, 0.8431], ["Ta", 0.9869, 0.4865, 0.9195], ["O", 0.3701, 0.2075, 0.8667], ["O", 0.4792, 0.012, 0.6457], ["Ta", 0.5107, 0.1579, 0.6708], ["O", 0.0687, 0.6643, 0.8991], ["O", 0.5988, 0.0726, 0.9041], ["O", 0.3422, 0.4984, 0.6926], ["O", 0.8334, 0.8643, 0.8248], ["Ta", 0.1876, 0.2302, 0.7427], ["O", 0.9988, 0.5051, 0.9588], ["Ta", 0.4528, 0.092, 0.8809], ["O", 0.6825, 0.1154, 0.7461], ["O", 0.7523, 0.5145, 0.8535], ["Ta", 0.2232, 0.2643, 0.8699], ["O", 0.3443, 0.1758, 0.6494], ["O", 0.4753, 0.4663, 0.6454], ["O", 0.0565, 0.9504, 0.7966], ["Ta", 0.3043, 0.6986, 0.7963], ["O", 0.8168, 0.2046, 0.8446], ["Si", 0.3409, 0.9536, 0.9418], ["O", 0.9127, 0.4071, 0.7407], ["O", 0.6257, 0.8917, 0.8538], ["Ta", 0.8392, 0.1798, 0.6802], ["O", 0.0088, 0.0984, 0.7541], ["O", 0.7156, 0.8337, 0.6461], ["O", 0.9026, 0.8229, 0.684], ["Ta", 0.8105, 0.8421, 0.9392], ["O", 0.2435, 0.6328, 0.758], ["O", 0.4396, 0.028, 0.7045], ["O", 0.3568, 0.0687, 0.9175], ["O", 0.2089, 0.7665, 0.8177], ["O", 0.8298, 0.0109, 0.6897], ["O", 0.6062, 0.2738, 0.8744], ["Ta", 0.9529, 0.697, 0.6694], ["O", 0.1124, 0.7957, 0.6473], ["O", 0.7525, 0.6921, 0.9125], ["Ta", 0.3482, 0.3243, 0.9412], ["O", 0.219, 0.3492, 0.9617], ["O", 0.4792, 0.0084, 0.9614], ["O", 0.4964, 0.6844, 0.9009], ["O", 0.3304, 0.6568, 0.6449], ["O", 0.7607, 0.6142, 0.7948], ["Ta", 0.1437, 0.7012, 0.8614], ["O", 0.0435, 0.5026, 0.645], ["Ta", 0.3441, 0.6731, 0.9212], ["O", 0.7871, 0.8477, 0.7636], ["O", 0.3122, 0.6945, 0.8684], ["O", 0.7677, 0.6261, 0.7295], ["O", 0.9709, 0.9614, 0.9603], ["O", 0.7927, 0.1468, 0.9604], ["O", 0.6172, 0.1714, 0.7999], ["O", 0.3334, 0.2605, 0.7685], ["Ta", 0.0165, 0.3575, 0.8252], ["O", 0.4392, 0.8676, 0.7767], ["Si", 0.8558, 0.9183, 0.665], ["O", 0.8053, 0.671, 0.9621], ["Ta", 0.196, 0.5116, 0.6652], ["O", 0.1758, 0.4936, 0.8068], ["O", 0.4903, 0.0165, 0.8478], ["Ta", 0.6636, 0.0626, 0.8286], ["O", 0.9069, 0.2934, 0.9079], ["O", 0.1887, 0.3499, 0.6475], ["O", 0.6358, 0.3584, 0.7649], ["O", 0.8177, 0.6154, 0.6427], ["Ta", 0.4918, 0.979, 0.7404], ["Ta", 0.5525, 0.4052, 0.8599], ["O", 0.9895, 0.0171, 0.6452], ["O", 0.5167, 0.4102, 0.91], ["Ta", 0.3656, 0.3382, 0.6737], ["Ta", 0.9098, 0.001, 0.7913], ["O", 0.885, 0.3654, 0.7974], ["O", 0.9987, 0.3472, 0.6935], ["O", 0.4516, 0.7962, 0.7222], ["O", 0.3578, 0.6654, 0.9604], ["O", 0.6712, 0.3784, 0.9618], ["O", 0.095, 0.3173, 0.859], ["O", 0.3289, 0.077, 0.8133], ["O", 0.1707, 0.5838, 0.7047], ["O", 0.6389, 0.2964, 0.6453], ["Ta", 0.7685, 0.1203, 0.9212], ["Ta", 0.7594, 0.2929, 0.7674], ["O", 0.9346, 0.5592, 0.6961], ["O", 0.6656, 0.8254, 0.9612], ["O", 0.8114, 0.4774, 0.9137], ["O", 0.8403, 0.1812, 0.6417], ["O", 0.1982, 0.8727, 0.9601], ["Ta", 0.6923, 0.6565, 0.7592], ["O", 0.3446, 0.1882, 0.9636], ["O", 0.4137, 0.0756, 0.7588], ["O", 0.4403, 0.6845, 0.8185]]}, "definitions": "The barrier for holes is the channel's valence edge less the insulator's, and that for electrons is the insulator's conduction edge less the channel's. By our own rule, the glass's valence edge passes over one filled level for every 20 anions, which in oxides usually puts it 0.2 to 0.7 eV under the highest, and with nitrogen can put it further. Its conduction edge passes over up to as many empty levels that are spread over fewer than ten atoms.", "run_times": ["r²SCAN and HSE06 on the channel's crystal (4 atoms): 11 s on 16 vCPUs (Intel Xeon).", "melt, quench and vibrations of the glass with PET-MAD, 6 runs (100 atoms): 1,555 to 1,980 s each on 4 vCPUs (AMD EPYC).", "r²SCAN relaxation of the glass in the DFT code, 6 runs (100 atoms): 198 to 371 s each on 16 vCPUs (AMD EPYC, Intel Xeon).", "levels of the glass in the DFT code, once with HSE06 and twice with dielectric-dependent PBE0, 6 runs (100 atoms): 230 to 503 s each on 16 vCPUs (AMD EPYC, Intel Xeon).", "melt and quench of the insulator on the channel with PET-MAD, 10 runs (284 atoms): 719 to 1,578 s each on 16 vCPUs (AMD EPYC, Intel Xeon).", "r²SCAN relaxation of the stack in the DFT code, 10 runs (374 atoms): 384 to 669 s each on 16 vCPUs (AMD EPYC, Intel Xeon)."]}